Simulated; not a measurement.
{"what": "Modifying a surface, as before an etch: added S, on bare TiN(100)", "coverage": "6 S atoms in the cell, which is 8.4 per nm², or 3/4 for each (1×1) cell of the unreconstructed face", "series": "The coverage changes, through 1, 2, 4, 6, 8 and 12 in the cell.", "method": "Plane-wave PAW DFT in our DFT code, with a smooth cutoff centred on 570 eV, a shifted 4×4 mesh, a dipole correction, and Gaussian smearing of 0.2 eV, extrapolated to zero. Slabs and gases were relaxed in r²SCAN+rVV10. RPBE and rev-vdW-DF2 are single points on the r²SCAN+rVV10 structures and lattice, and of those only rev-vdW-DF2 has dispersion. The cell keeps the untreated lattice, so a modified layer can be strained. Energies have no zero-point, thermal or spin–orbit terms, and none is a barrier. Each slab's energy had a search for lower electronic states, spin-polarised ones included. Each gas is the lowest of a few shapes, in each functional's own lowest spin, which needn't be the measured ground state.", "starting_surface": "Ti₃₂N₃₂, over 71.4 Å². The slab was cut from the bulk crystal, with 4 atomic layers. The lowest 2 are held at the bulk's places.", "search": "Basin hopping with short anneals, on the learned potentials PET-MAD-XS and PET-MAD-S (1.6), which have no spin, tried 5,935 structures, with the added atoms on the surface, in its bonds and beneath it. From the lowest, 200 more were tried on another learned potential. The lowest structures on like materials, at a lower coverage (repeated at other sites) and with other added elements were also tried here, first on a learned potential. The surface's own atoms could move, but none was added or lost. A structure didn't count if a molecule had come off, if two like added atoms had bonded, if one lay among the held atoms, or if it stood over 6 Å above the starting top. DFT calculated 17 of them and relaxed 1, with PET-MAD-S choosing the optimiser's steps. DFT ranked them without spin, apart from the few that had a search for lower states, and then tried 16 of the others again with spin. The lowest in this cell needn't be the real surface's form, nor one that it can reach.", "known_errors": "This surface's values haven't been checked against measurements. On elemental metals, r²SCAN+rVV10 overbound 14 measured adatoms by a mean 12% of their bonds (0.41 eV), and RPBE erred by 5%. Against nine measured enthalpies of reactions among main-group gases, the bare electronic energies were off by a mean 2% (0.16 eV) in r²SCAN+rVV10, 8% in RPBE, 5% in rev-vdW-DF2 and 2% in HSE06. Against four of tungsten's fluorides, which also lack spin–orbit coupling, r²SCAN+rVV10 overbound by a mean 7% (0.9 eV). Removal energies haven't been checked against measurements, and aren't etch rates. They can jump by several eV between coverages, with how well the hole heals. Of about 1,600 whose remaining atoms another calculation also reached, a fifth were over 10% lower with the rest in its lowest known form. RPBE's removal energies can be far below the others'. In one test each on Si, TiN and HfO₂, relaxing the slabs in RPBE at its own volume raised them by 1, 5 and 19% (up to 0.65 eV), which closed under a fifth of that difference. A second search, twice as hard and from another seed, ended over 0.05 eV a cell above or below the first in 3 of 78 plain overlayers, and in 33 of 76 rebuilt layers. Those 33 differed by a median 3% of the mean reaction energy (0.04 eV), and four by over 10%. On the same structures and one k-point, VASP differed from our DFT code by a mean 0.7% in both 173 reaction energies (0.01 eV) and 100 removal energies (0.03 eV). Lower structures can still have been missed. A rebuilt layer's shift of levels depends on the structure that its search ended in, which all the methods share. In 76 such layers a second search moved it by a mean 22% (0.24 eV) in r²SCAN+rVV10, and by up to 2 eV, with a change of sign. It moved 78 plain overlayers' shifts by a mean 4%, and seven of those by 0.05 to 0.5 eV. We relaxed six structures on this face again in r²SCAN+rVV10, on a slab with two more free layers. That raised their mean reaction energies by 1 to 5% (0.05 to 0.13 eV), and moved their changes of the work function by at most 4%.", "doubts": ["Some of these results are doubtful; see the notes after them."], "lowest_structure_in_r²SCAN+rVV10": "Back bonds broken in the cell: 12. Added atoms that lie beneath a neighbour: 0. Atoms other than H, N, O, S and halogens that lie over 1.2 Å from the starting places that they best match: 4 Ti (up to 2.1 Å).", "reaction_energies_eV (negative is downhill)": [{"reaction": "1/2 S₂(g) → S(surface)", "mean_from_the_starting_surface": {"r²SCAN+rVV10": -1.41, "RPBE": -0.81, "rev-vdW-DF2": -1.15}, "methods_on_its_sign": "they agree", "mean_from_4_to_6_in_the_cell": {"r²SCAN+rVV10": -1.23, "RPBE": -0.51, "rev-vdW-DF2": -0.85}}, {"reaction": "S(g) → S(surface)", "mean_from_the_starting_surface": {"r²SCAN+rVV10": -3.83, "RPBE": -3.15, "rev-vdW-DF2": -3.61}, "methods_on_its_sign": "they agree"}, {"reaction": "H₂S(g) → S(surface) + H₂(g)", "mean_from_the_starting_surface": {"r²SCAN+rVV10": -0.59, "RPBE": -0.05, "rev-vdW-DF2": -0.38}, "methods_on_its_sign": "they agree"}], "taking_off_an_atom": {"about": "The energy to take one atom of the surface into the gas, alone or with ligands from within 5 Å. PET-MAD-S ranked up to 12 unlike atoms that have enough within that reach, mostly with only their own and the nearest others, and DFT relaxed what the easiest of those left behind. That had no further search, so each value is an upper bound on its reaction's energy in this cell. A lone atom was taken from a modified site. Bonds and moves are net changes, since a like atom can drop into the hole. Only these products were tried.", "from_this_surface": [{"leaves_as": "Ti(g)", "its_unpaired_electrons_in_r²SCAN+rVV10": 4, "energy_eV": {"r²SCAN+rVV10": 8.93, "RPBE": 8.18, "rev-vdW-DF2": 9.15}, "methods_on_the_sign": "they agree", "bonds_cut": {"Ti–N": 2, "Ti–S": 3}, "net_bonds_gained_by_the_rest": {"Ti–N": 3, "S–S": 1}, "atoms_tried": 4, "largest_move_of_the_rest_Å": 1.42}], "from_the_starting_surface": [{"leaves_as": "Ti(g)", "its_unpaired_electrons_in_r²SCAN+rVV10": 4, "energy_eV": {"r²SCAN+rVV10": 8.52, "RPBE": 8.07, "rev-vdW-DF2": 9.17}, "methods_on_the_sign": "they agree", "bonds_cut": {"Ti–N": 5}, "atoms_tried": 1, "largest_move_of_the_rest_Å": 0.13}]}, "the_modified_layer": {"about": "All in r²SCAN+rVV10, as means over each group. For the surface's own atoms, two numbers are the values before and after the modification. Bonds are judged by distance. A back bond joins two of the starting surface's atoms, other than H and terminal groups, and counts as broken once it's 25% longer or another atom has gone into it. ICOHP (more negative for a stronger covalent bond, and not a bond energy) and the bond order ICOBI come from our DFT code's own, still provisional projection, and compare only between bonds of the same elements. Bader's charges are left out where their basins are in doubt. Löwdin's depend on the projection, and show only trends.", "added_atoms": [{"atoms": "4 S, bonded to 3 Ti", "height_over_those_Å": 1.43, "Bader_charge_e": -0.91, "Löwdin_charge_e": -0.37, "S–Ti": {"length_Å": 2.433, "ICOHP_eV": -3.13, "ICOBI": 0.67}}, {"atoms": "2 S, bonded to 2 Ti", "height_over_those_Å": 1.64, "Bader_charge_e": -0.82, "Löwdin_charge_e": -0.27, "S–Ti": {"length_Å": 2.236, "ICOHP_eV": -4.71, "ICOBI": 1.05}}], "lowest_and_highest_added_atom_over_the_starting_top_Å": [2.26, 2.61], "mean_distance_to_the_nearest_like_added_atom_Å": {"S": 3.08}, "the_surface's_atoms": [{"atoms": "4 Ti, bonded to 1 S of the added atoms", "rise_Å": 0.31, "Bader_charge_e": [1.84, 2.02], "change_of_Löwdin_charge_e": 0.15, "back_bonds_an_atom": {"before": 5.0, "kept": 5.0}, "kept_back_bonds": {"to": "N", "length_Å": [2.092, 2.11], "ICOHP_eV": [-3.52, -3.38], "ICOBI": [0.578, 0.546]}}, {"atoms": "1 Ti, bonded to 2 S of the added atoms", "rise_Å": 1.07, "Bader_charge_e": [1.84, 1.86], "change_of_Löwdin_charge_e": 0.01, "back_bonds_an_atom": {"before": 5.0, "kept": 2.0, "broken": 3.0}, "kept_back_bonds": {"to": "N", "length_Å": [2.117, 1.951], "ICOHP_eV": [-3.4, -5.0], "ICOBI": [0.552, 0.829]}}, {"atoms": "2 Ti, bonded to 3 S of the added atoms", "rise_Å": 1.18, "Bader_charge_e": [1.84, 1.86], "change_of_Löwdin_charge_e": -0.02, "back_bonds_an_atom": {"before": 5.0, "kept": 2.0, "broken": 3.0}, "kept_back_bonds": {"to": "N", "length_Å": [2.118, 1.986], "ICOHP_eV": [-3.39, -4.48], "ICOBI": [0.55, 0.719]}}, {"atoms": "1 Ti, bonded to 4 S of the added atoms", "rise_Å": 1.47, "Bader_charge_e": [1.84, 1.87], "change_of_Löwdin_charge_e": -0.01, "back_bonds_an_atom": {"before": 5.0, "kept": 2.0, "broken": 3.0}, "kept_back_bonds": {"to": "N", "length_Å": [2.119, 2.087], "ICOHP_eV": [-3.38, -3.55], "ICOBI": [0.549, 0.586]}}], "broken_back_bonds_in_the_cell": 12}, "levels_eV": {"work_function_before_and_after": {"r²SCAN+rVV10": [2.8, 5.55], "RPBE": [2.63, 5.35], "rev-vdW-DF2": [3.19, 5.64]}, "its_change": {"r²SCAN+rVV10": 2.75, "RPBE": 2.72, "rev-vdW-DF2": 2.45}}, "other_structures": {"others_that_r²SCAN+rVV10_relaxed_to_within_0.01_to_0.2_eV_a_cell": 0}, "structure": {"about": "Relaxed in r²SCAN+rVV10, in Cartesian Å, and without its 32 deepest atoms.", "cell": [[8.449, 0.0, 0.0], [0.0, 8.449, 0.0], [0.0, 0.0, 26.0]], "added": ["S 4.22 8.45 10.99", "S 2.11 6.34 10.99", "S 5.15 3.20 10.64", "S 7.36 5.41 10.64", "S 1.19 3.14 10.64", "S 7.43 0.92 10.64"], "others": ["Ti 7.40 3.17 9.70", "Ti 1.02 5.25 9.41", "Ti 5.31 1.09 9.41", "Ti 3.17 7.39 9.29", "Ti 6.48 6.19 8.54", "Ti 4.37 4.08 8.54", "Ti 1.97 2.25 8.54", "Ti 8.31 0.14 8.53", "N 4.38 6.18 8.36", "N 1.96 0.16 8.36", "N 2.27 4.23 8.24", "N 4.07 2.11 8.24", "N 0.00 6.49 8.24", "N 6.34 8.29 8.24", "N 6.36 4.20 8.21", "N 8.43 2.13 8.21", "Ti 4.21 6.35 6.36", "Ti 2.13 8.43 6.36", "Ti 2.11 4.26 6.31", "Ti 6.30 0.00 6.31", "Ti 4.23 2.07 6.31", "Ti 0.04 6.33 6.31", "Ti 6.36 4.20 6.27", "Ti 8.42 2.14 6.27", "N 8.43 0.02 6.26", "N 2.09 2.13 6.26", "N 4.24 4.21 6.26", "N 6.35 6.32 6.26", "N 2.13 6.35 6.19", "N 4.21 8.43 6.19", "N 0.02 4.24 6.15", "N 6.32 2.10 6.15"]}, "notes_on_the_results": {"doubts": ["In r²SCAN+rVV10 the work function of the slab's held back has moved by -0.21 eV (8%), so the slab is thin for this layer."]}, "run_times": ["r²SCAN+rVV10 relaxation of the starting surface in our DFT code, with other functionals' single points (64 atoms): 906 s on 16 vCPUs (AMD EPYC).", "r²SCAN+rVV10 relaxations of a gas in our DFT code, with other functionals' single points, 5 runs (1 to 3 atoms): 29 to 671 s each on 8 vCPUs (AMD EPYC).", "relaxations with the treatment undone, on the learned potential PET-MAD-S (1.6): 23 s on 32 vCPUs (AMD EPYC).", "r²SCAN+rVV10 relaxations of the surfaces that products leave behind, in our DFT code, with other functionals' single points, 2 runs (63 to 69 atoms): 399 to 941 s each on 32 vCPUs (AMD EPYC, AMD EPYC 9755).", "basin hopping on the learned potentials PET-MAD-XS and PET-MAD-S (1.6), 2 runs (70 atoms): 704 to 900 s each on 16 vCPUs (AMD EPYC, Intel Xeon).", "random changes to structures, with no calculation: 9 s on 4 vCPUs (Intel Xeon).", "relaxations with a learned potential, and not DFT, 3 runs (70 atoms): 1 to 26 s each on one shared H100.", "r²SCAN+rVV10 relaxations of a coverage's candidates in our DFT code, with other functionals' single points, 2 runs (70 atoms): 986 to 1,484 s each on 32 vCPUs (AMD EPYC)."]}